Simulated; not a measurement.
{"formula": "MnPd3Cu4", "space_group": "I4/mmm", "property": "plasma frequency and Fermi velocity", "method": {"name": "r²SCAN", "program": "The DFT code and BoltzTraP2 26.3.1", "known_error": "In our tests on 28 metals, its plasma frequencies missed the measured ones by 13% in the median and were mostly too high, most of all in the magnets Fe and FeSn, at 1.7 and 2.6 times the measured."}, "notes": ["BoltzTraP2 interpolated the bands from 1530 irreducible k-points. The sums over the Fermi surface are at 300 K, without spin–orbit coupling. The plasma frequency is Drude's, unscreened. All electrons are taken to have one mean free path λ, which isn't calculated. Correlations that make electrons heavier are left out.", "These are the figures of the magnetic order that is given, and can change much with that order.", "The remaining notes are on the crystal's structure and ground state.", "r²SCAN can give a metal moments that are too large, or that the real one lacks, and can choose the wrong order."], "caution": "The crystal's structure or ground state is in some doubt; see the notes after the results.", "values": {"plasma_frequency_eV": 4.51, "rms_fermi_velocity_1e5_m_per_s": 4.91, "resistivity_times_mean_free_path_1e-16_ohm_m2": 14.0, "lowest_plasma_frequency_eV": 4.35, "highest_plasma_frequency_eV": 4.58, "resistivity_times_mean_free_path_along_best_axis_1e-16_ohm_m2": 13.4, "resistivity_times_mean_free_path_along_worst_axis_1e-16_ohm_m2": 15.5}, "structure": {"cell": {"a": 3.887, "c": 14.038}, "sites": [["Mn", "2a", 0, 0, 0], ["Pd", "2b", 0, 0, 0.5], ["Pd", "4e", 0, 0, 0.2506], ["Cu", "8g", 0, 0.5, 0.126]], "relaxed_in": "r²SCAN", "starting_structure": "a calculated one from the Alexandria database"}, "ground_state": {"method": "r²SCAN", "program": "dft", "energy_above_hull_meV_per_atom": 64, "magnetic_order": "antiferromagnetic", "kind_of_order_is_decided_in_this_method": false}, "notes_on_the_results": {"notes": ["The plasma frequency is 4.58 eV in the ab plane and 4.35 along c, with a root mean square of 4.51. On their own k-mesh, these sums have 0.43 states per eV and atom at the Fermi level.", "The resistivity times λ is 13.4 × 10⁻¹⁶ Ω m² in the ab plane and 15.5 along c, with a harmonic mean of 14.0.", "The remaining notes are on the crystal's structure and ground state.", "Another structure of this formula, one from Alexandria in space group Immm, lies 48 meV per atom below the crystal.", "The magnetic order is undecided, since the lowest states are too close to rank with confidence."]}, "run_times": {"this_property": ["r²SCAN single point with band energies, 20 runs (16 atoms, 486 k-points, spin-polarised): from 20 s (bands at 56 k-points) to 2.0 min (bands at 255 k-points) on 16 vCPUs, summing to 24 min.", "BoltzTraP2, band interpolation and Boltzmann transport, 5 runs (16 atoms, 20 bands): from 8 s (56 irreducible k-points) to 31 s (1,530 irreducible k-points) on 4 vCPUs (AMD EPYC), summing to 81 s.", "Together these used 6.6 vCPU-hours."]}}